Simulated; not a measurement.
{"formula": "KGaPu2Cl8", "space_group": "P2/m", "property": "relaxed structure and formation energy", "method": {"name": "r²SCAN+rVV10", "program": "dft", "known_error": "On compounds of Pa to Cm in our tests, with or without rVV10, it missed over 50 measured formation enthalpies by 0.07 to 0.08 eV per atom and 147 volumes by 2.2% on average."}, "notes": ["A learned potential took the relaxation's first steps, and DFT finished it. No distortion of lower symmetry was looked for, except any that an order of spins or orbitals brings, so the crystal may be unstable against one.", "The hull is built from a list of measured and predicted phases of these elements, in the same method. Most of those were relaxed by a learned potential and then loosely by DFT, which in a few left the potential's cell as it was.", "In our tests the cohesive energies of Th to Cm missed by up to 1 eV per atom.", "The density takes Pu's mass number as 244.", "A label such as Cl1 counts that element's sites, in the structure's order.", "Our list of phases has no other structure of this formula, so none was compared.", "A partly filled 5f shell has several states in r²SCAN, and a calculation can end in one that is up to 0.1 eV per atom above the lowest, with another gap and another ranking of the magnetic orders.", "The moments on plutonium are the spins alone, without the orbital moment, which opposes the spin and is usually as large or larger. The real moments on plutonium, and their order, may be quite different, or they may vanish. With five 5f electrons plutonium's real moment is about 1 μB at most, and with six it is zero, so a larger spin here doesn't mean a larger real moment.", "Plutonium has no stable isotope, so this crystal is radioactive.", "r²SCAN+rVV10 can choose the wrong magnetic order, or give one to a crystal that really has none."], "caution": "Some of these results are doubtful; see the notes after them.", "values": {"formation_energy_eV_per_atom": -2.162, "energy_above_hull_meV_per_atom": 80, "cohesive_energy_eV_per_atom": 3.98, "band_gap_eV": 0.78, "gap_is_direct": false, "least_direct_gap_eV": 0.87, "density_g_per_cm3": 4.54, "volume_Å3_per_atom": 26.86, "magnetic_order": "ferromagnetic", "kind_of_order_is_decided_in_this_method": false, "net_moment_μB_per_formula_unit": 10.0, "dimensions_of_bonding": 3, "is_polar": false, "nearest_neighbours_Å": {"Pu–Cl": 2.84, "Ga–Cl": 3.06, "K–Cl": 3.09}, "neighbours": {"K": "8 Cl (4 at 3.09 and 4 at 3.10 Å) [KCl₈ cube]", "Ga": "8 Cl (4 at 3.06 and 4 at 3.07 Å) [GaCl₈ cube]", "Pu": "8 Cl at 2.84 to 2.90 Å [PuCl₈ cube]", "Cl1": "2 Pu at 2.88 Å and 2 K at 3.09 Å", "Cl2": "2 Pu at 2.87 Å and 2 Ga at 3.07 Å", "Cl3": "2 Pu at 2.84 and 2.90 Å, 1 Ga at 3.06 Å and 1 K at 3.10 Å"}, "lowest_mixture_of_other_formulas": [{"formula": "PuCl3", "space_group": "P6_3/m", "share_of_atoms": 0.583, "formation_energy_eV_per_atom": -2.514, "structure_is_from": "the Materials Project"}, {"formula": "KGaCl3", "space_group": "P-3", "share_of_atoms": 0.208, "formation_energy_eV_per_atom": -1.754, "structure_is_by_analogy": true}, {"formula": "K2PuCl5", "space_group": "Pnma", "share_of_atoms": 0.167, "formation_energy_eV_per_atom": -2.459, "structure_is_from": "the Materials Project"}, {"formula": "Ga", "share_of_atoms": 0.042}], "energy_above_that_mixture_meV_per_atom": 80}, "structure": {"cell": {"a": 7.153, "b": 9.522, "c": 4.734, "beta": 91.02}, "sites": [["K", "1a", 0, 0, 0], ["Ga", "1b", 0, 0.5, 0], ["Pu", "2l", 0.5, 0.2512, 0.5], ["Cl", "2m", 0.2769, 0, 0.5075], ["Cl", "2n", 0.2732, 0.5, 0.5063], ["Cl", "4o", 0.2737, 0.2529, 0.0017]], "relaxed_in": "r²SCAN+rVV10", "before_relaxation": {"source": "a calculated one from the Alexandria database", "space_group": "P2/m", "cell": {"a": 6.812, "b": 8.543, "c": 6.991, "beta": 92.92}, "sites": [["K", "1a", 0, 0, 0], ["Ga", "1b", 0, 0.5, 0], ["Pu", "2l", 0.5, 0.2525, 0.5], ["Cl", "2m", 0.2974, 0, 0.6455], ["Cl", "2n", 0.295, 0.5, 0.6496], ["Cl", "4o", 0.2506, 0.2604, 0.1934]]}}, "notes_on_the_results": {"notes": ["The crystal's relaxation moved far from the starting structure.", "Through its 8 Cl, Ga shares edges with 2 Ga and 8 Pu. Through its 8 Cl, Pu shares edges with 4 Ga and 4 Pu. That count leaves out K.", "The formation energy is relative to bcc K, α-Ga, distorted δ-Pu (not its usual form, antiferromagnetic in r²SCAN+rVV10, unlike the real metal) and Cl₂ molecules.", "The magnetic order is undecided, since the lowest states are too close to rank with confidence.", "The gap depends on the order: in r²SCAN+rVV10 and on the same k-points, another state, with opposed spins and no net moment, has a gap that is 0.13 eV wider.", "The magnetic order is in doubt, since the runs that ranked the orders may have filled the orbitals differently.", "The band gap is indirect, from the zone-boundary point k = (0.5, 0, 0) to the zone-boundary point k = (0.5, 0, −0.5). Both edges of the gap belong to the majority spin. The least direct gap within one spin lies at the zone-boundary point k = (0.5, 0, 0). r²SCAN puts the filled 5f levels of plutonium too high and the empty ones too low, so the real gap may be much wider than r²SCAN's, as it was by 1.5 to 2 eV in our tests of three dioxides. Spin–orbit coupling, which is left out, splits the 5f bands of plutonium, and may change the band gap markedly. Here k is in the reciprocal axes of the conventional cell.", "Its bands and formation energy have no values with spin–orbit coupling, since the further runs for that didn't find the crystal's gap again, even without the coupling. In r²SCAN+rVV10 their gaps are 0.59 eV with it and 0.65 eV without it, on their own k-mesh."]}, "run_times": {"relaxation_and_ground_state": ["The learned potential PET-OMat, first guess at the structure, which DFT may not use (12 atoms): 10 s on 4 vCPUs (Intel Xeon).", "r²SCAN+rVV10 single point (12 atoms, 24 k-points, spin-polarised): 60 s on 4 vCPUs (Intel Xeon).", "r²SCAN+rVV10 single point, 30 runs (spin-polarised): from 14 s (12 atoms, 48 k-points, light settings) to 9.6 min (24 atoms, 72 k-points) on 16 vCPUs (Intel Xeon), summing to 44 min.", "r²SCAN+rVV10 relaxation, 10 runs (spin-polarised): from 2.1 min (24 atoms, 64 k-points, 2 steps) to 13 min (12 atoms, 54 k-points, 31 steps) on 16 vCPUs (Intel Xeon), summing to 57 min.", "r²SCAN+rVV10 relaxation, 6 runs (24 atoms, spin-polarised): from 2.9 min (60 k-points, 2 steps) to 10 min (36 k-points, 11 steps) on 32 vCPUs (Intel Xeon), summing to 36 min.", "r²SCAN+rVV10 single point with band energies, 5 runs (12 atoms, spin-polarised): from 30 s (54 k-points, bands at 18 k-points) to 3.6 min (128 k-points, bands at 148 k-points) on 16 vCPUs (Intel Xeon), summing to 10 min.", "r²SCAN+rVV10+SOC single point with band energies, 2 runs (12 atoms, 54 k-points): 7.0 min (bands at 18 k-points) and 8.9 min (with a search for the band edges over many further k-points) on 16 vCPUs (Intel Xeon).", "Together these used 53 vCPU-hours."]}}